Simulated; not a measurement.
{"formula": "BaZrF6", "space_group": "Cmme", "property": "point defect", "of": {"defect": "F vacancy", "site": ["F", "16o", 0.1924, 0.1265, 0.7518]}, "method": {"name": "DD-RSH-CAM supercell at one k-point, with the atoms held where r²SCAN left them after a search in PBEsol, and corrected for its size, with a higher spin's energy counted from its closed shell's by a second code", "program": "VASP 6.6.1, with our DFT code for the band gap and the permittivities, our DFT code for the energy of a higher spin against its closed shell, and pydefect 0.10.1 for the correction", "known_error": "Seven anion vacancies' levels were 0.2 eV from measured ones on average. None of those checks against measurement had a state whose energy was counted from its closed shell's by a second code, as one is here."}, "notes": ["VASP then ran DD-RSH-CAM on three of the defect's structures and on the perfect cell, with the atoms held. Those are the states that were stable in r²SCAN or might become so, and the hybrid hasn't tested any other charge. The valence-band top is the perfect cell's highest level, moved by r²SCAN's step from its k-point to the true top, and the gap of 12.5 eV is DD-RSH-CAM's by our DFT code. DD-RSH-CAM's share of exact exchange falls from 100% at short range to 41% at long range, which is the inverse of the crystal's electronic permittivity, and is half way between at 0.3 Å. Where a band edge is made of d levels whose shell isn't full, DD-RSH-CAM's gap can be far too wide: by 1 to 3 eV in the monoxides from MnO to NiO (Liu et al., 2020, J. Phys.: Condens. Matter 32, 015502). In our tests it is 0.7 eV too wide in TiO₂, whose shell is empty, and in LiCoO₂, whose cobalt has no moment, it is 6.5 eV where HSE06 gives 4.2.", "The remaining notes are on the crystal's structure and ground state.", "A real form can lie above another if it is made at high pressure or temperature. DFT can also misrank two forms, as r²SCAN puts rutile above anatase, and hcp Co above bcc.", "The gap of a halide in r²SCAN is typically 25 to 35% too narrow, by our tests."], "caution": "Some of these results are doubtful; see the notes after them.", "structure": {"cell": {"a": 7.626, "b": 11.514, "c": 5.464}, "sites": [["Ba", "4g", 0, 0.25, 0.4377], ["Zr", "4a", 0.25, 0, 0], ["F", "8m", 0, 0.0658, 0.1586], ["F", "16o", 0.1924, 0.1265, 0.7518]], "relaxed_in": "r²SCAN", "starting_structure": "a measured one from the Crystallography Open Database"}, "values": {"host_band_gap_eV": 12.48, "stable_charges": [1, 0, -1], "transition_levels": [{"charges": "+1/0", "above_valence_band_eV": 10.53, "below_conduction_band_eV": 1.95}, {"charges": "0/-1", "above_valence_band_eV": 10.98, "below_conduction_band_eV": 1.49}]}, "ground_state": {"method": "r²SCAN", "program": "our DFT code", "energy_above_hull_meV_per_atom": 9, "magnetic_order": "none"}, "notes_on_the_results": {"notes": ["Charges from +1 to −1 were calculated, in a supercell of 96 atoms whose images lie 10.9 Å apart. There, at one mean-value k-point, away from Γ, VASP relaxed seven defect structures with PBEsol, and then, with r²SCAN, the best at each charge that the defect held. A relaxation stops, often at its first step in the second functional, once it is predicted to gain under 4 meV more in the first or 8 meV in the second, and that gain is counted. One that runs out of steps may have up to 50 meV left. The size correction (after Kumagai and Oba) uses a static permittivity of 8.8 to 13.8 by axis. Of two sites it is on one that may not be the lowest, since their order in PBEsol at a charge of +1 turns on where the size correction is centred. Its other charges were started only there, and on another site its levels may differ.", "As the Fermi level rises through the gap, the defect's charge goes from +1 to 0, then −1. (+1/0) lies 10.53 eV above the valence-band top and 1.95 eV below the conduction-band bottom. (0/−1) lies 10.98 eV above the valence-band top and 1.49 eV below the conduction-band bottom.", "At a charge of +1, one F atom nearby moves 2.2 Å, into the empty site (so that the vacancy is then on that atom's site), and then has 1 Zr at 2.02 Å and 1 Ba at 2.72 Å. At a charge of 0, with one unpaired electron and 87% of the atoms' spin on one Zr, its nearest Zr (at first 2.04 Å away) moves about 0.05 Å outwards. At a charge of −1, with two unpaired electrons and 64% of the atoms' spin on one Zr, its nearest Zr (at first 2.04 Å away) moves by under 0.05 Å on average.", "Where a closed shell's last filled and first empty orbitals lay close in energy and were at least partly localised, our DFT code relaxed it in r²SCAN both without spin and as a triplet. For the charge of −1, where they lay 0.32 eV apart, the triplet was then relaxed in VASP too, and there it lies 0.07 eV lower than the closed shell, and so takes its place. So the spin at −1 is unsure in r²SCAN. Our DFT code then ran DD-RSH-CAM on both spins, each held at its own structure in r²SCAN. The higher spin's energy is VASP's for the closed shell plus our DFT code's difference, and its atoms' spins are our DFT code's, by Hirshfeld's partition. In DD-RSH-CAM the triplet at −1 is 0.18 eV lower than the closed shell, and takes its place. No state with opposed spins and no net moment was sought.", "At a charge of −1, DD-RSH-CAM leaves a force of 0.8 eV/Å, net of any in the perfect cell, on an atom, so that state might gain up to some tenths of an eV by relaxing.", "Each charge's spin was chosen at a k-point that splits degenerate levels, and in PBEsol unless another came close there or a triplet was run as above, so a higher one may be the true one. At a charge of +1 the vacancy has moved from the site that is named to a neighbouring one, which may be of another kind. Only the nearest neighbours are listed, so longer bonds may be left out.", "In the study in r²SCAN, the last electron at a charge of −1 is bound hardly more deeply, if at all, than one that traps itself in the perfect crystal, which gains 1.44 eV with its self-interaction avoided. So it may belong or pass to the host, and that charge may not be stable.", "The remaining notes are on the crystal's structure and ground state.", "The crystal lies 9 meV per atom above another structure of this formula, a measured one (COD 2106543) in space group P2_1/c."]}, "run_times": {"this_property": ["Our DFT code, r²SCAN DFPT permittivity and Born charges with their ground state (16 atoms, 48 k-points, further k-points of its own for the field's response): 9 s on 16 vCPUs (AMD EPYC).", "Our DFT code, RPA@r²SCAN dielectric matrix at one q-point with its ground state (16 atoms, 2 k-points, 1,001 empty bands, 150 eV screening cutoff): 16 s on 16 vCPUs (AMD EPYC).", "Our DFT code, DD-RSH-CAM single point (16 atoms, 36 k-points): 48 s on 16 vCPUs (AMD EPYC).", "Our DFT code, DD-RSH-CAM's screened stand-in single point with band energies (16 atoms, 36 k-points, bands at 3 k-points): 93 s on 16 vCPUs (AMD EPYC).", "Our DFT code, r²SCAN single point (16 atoms, 48 k-points): 11 s on 4 vCPUs (AMD EPYC).", "Our DFT code, HSE06 single point with band energies (16 atoms, 36 k-points, bands at 3 k-points): 67 s on 16 vCPUs (AMD EPYC).", "Our DFT code, r²SCAN single point with band energies (16 atoms, 90 k-points, bands at 4 k-points): 16 s on 4 vCPUs (AMD EPYC).", "Our DFT code, r²SCAN DFPT Γ-point phonons, permittivity and Born charges with their ground state (16 atoms, 48 k-points, further k-points of its own for the field's response): 29 s on 16 vCPUs (AMD EPYC).", "pydefect, finite-size charge corrections, 11 runs: 2 to 4 s each on 4 vCPUs, summing to 33 s.", "Our DFT code, r²SCAN relaxation of a supercell's atoms, to compare its spins, 2 runs (95 atoms, 1 k-point): 3.4 min (3 steps) and 19 min (spin-polarised, 6 steps) on 4 vCPUs (Intel Xeon).", "Our DFT code, DD-RSH-CAM single point of a supercell, to compare its spins, 2 runs (95 atoms, 1 k-point): 8.6 min and 32 min (spin-polarised) on 4 vCPUs (Intel Xeon).", "Its runs, timed or not, include those on the perfect crystal, and the semilocal search for the defect's structures."]}}